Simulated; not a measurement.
{"formula": "Mo0.75Cr0.25Te2", "space_group": "P6_3/mmc", "property": "random alloy", "of": {"alloy": "Mo1-xCrxTe2", "x": 0.25}, "method": {"name": "r²SCAN+rVV10 on a special quasirandom cell of 48 atoms, at 0 K and without the entropy of mixing; the gap is HSE06's without spin–orbit coupling, from that cell's highest filled level to its lowest empty one", "program": "The DFT code, and icet 4.0 for the arrangement", "known_error": "In our tests on 44 magnetic insulators of 3d metals, HSE06 missed the measured gap, mostly an edge of absorption, by 0.7 eV on average, and was usually too wide."}, "notes": ["The gap is that of one small arrangement, whose outermost levels may lie on a few atoms, so it can differ in a larger cell.", "Without a U, r²SCAN's gap in a compound with moments on an open d shell can be several times too narrow, or missing.", "HSE06 can hold up the moments of an open d shell, and open a false gap in a compound that is really a metal, or make a real gap far too wide.", "r²SCAN+rVV10 can choose the wrong magnetic order for an end member, or give one to a crystal that really has none.", "Spin–orbit coupling is left out, which may narrow the gap.", "The cell holds only 4 Cr atoms, so it is a rough stand-in for a random alloy.", "The distances are means over each shared site's 6 nearest atoms.", "The formation energy is relative to bcc Mo, antiferromagnetic bcc Cr and trigonal Te."], "values": {"band_gap_eV": 0.37, "mixing_energy_meV_per_atom": 35.3, "interaction_parameter_eV_per_shared_site": 0.564, "formation_energy_eV_per_atom": -0.252, "net_spin_moment_μB_per_atom": null, "mean_sizes_of_spin_moments_in_atomic_spheres_μB": {"Mo": 0.39, "Cr": 2.46, "Te": 0.05}, "density_g_per_cm3": 7.29, "volume_Å3_per_atom": 25.84, "volume_above_vegards_law_percent": 0.2, "mean_nearest_neighbour_distances_Å": {"Mo–Te": 2.73, "Cr–Te": 2.69}}, "structure": {"cell": {"a": 3.565, "c": 14.088}, "sites": [[{"Mo": 0.75, "Cr": 0.25}, "2c", "1/3", "2/3", 0.25], ["Te", "4f", "1/3", "2/3", 0.6243]], "relaxed_in": "r²SCAN+rVV10", "starting_structure": "one between the relaxed MoTe2 and CrTe2, both begun in the structure of MoTe2, which is a measured one from the Crystallography Open Database"}, "ground_state": {"method": "r²SCAN+rVV10", "program": "dft", "energy_above_hull_meV_per_atom": 74}, "notes_on_the_results": {"notes": ["Among measured and predicted phases the hull is of MoTe2 (P6_3/mmc), Cr5Te8 (C2/m) and Te, and lies 39 meV per atom below the end members in this structure, from which the mixing energy is taken.", "The cell's spins were started in the antiferromagnetic order that was found for CrTe2. No other start was tried, so a lower state may exist, and a real alloy's spins may be disordered. The mixing energy is taken from each end member's own lowest state, which for MoTe2 has no moments.", "The cell's net moment of 0.04 μB per atom doesn't count as a value, since it depends on how this one arrangement shares the atoms between the two directions of spin.", "The structure is the supercell's average, in MoTe2's symmetry, and the atoms lie up to 0.15 Å from its sites. A learned potential took the relaxation's first steps, and DFT finished it.", "Another structure of this formula, one built by analogy in space group P3m1, lies 8 meV per atom below the crystal. That structure has a formation energy of −0.259 eV per atom and 25.5 Å³ per atom, and is listed with 12 atoms in its primitive cell. On its own mesh of k-points, that structure's gap is zero in r²SCAN+rVV10 (a full calculation may find another magnetic order, and a gap that differs by about 1 eV)."]}, "run_times": {"this_property": ["r²SCAN+rVV10 single point, 3 runs (6 atoms): from 2 s (98 k-points) to 8 s (432 k-points) on 4 vCPUs, summing to 16 s.", "r²SCAN+rVV10 relaxation, 3 runs (6 atoms): from 7 s (128 k-points, 3 steps) to 9 s (98 k-points, 7 steps) on 4 vCPUs, summing to 23 s.", "r²SCAN+rVV10 single point with band energies, 2 runs (6 atoms, 243 k-points): 5 s (bands at 14 k-points) and 13 s (bands at 91 k-points) on 4 vCPUs (Intel Xeon 6975P-C).", "r²SCAN+rVV10+SOC single point with band energies (6 atoms, 98 k-points, bands at 8 k-points): 23 s on 4 vCPUs (Intel Xeon Platinum 8488C).", "The learned potential PET-OMat, first guess at the structure, which DFT may not use (6 atoms): 6 s on 4 vCPUs (Intel Xeon).", "r²SCAN+rVV10 single point, 12 runs (6 atoms): from 8 s to 24 s (both of those: 300 k-points, spin-polarised, light settings) on 4 vCPUs (Intel Xeon), summing to 3.2 min.", "r²SCAN+rVV10 single point, 13 runs (spin-polarised): from 8 s (12 atoms, 150 k-points, light settings) to 3.0 min (48 atoms, 45 k-points) on 16 vCPUs, summing to 7.8 min.", "r²SCAN+rVV10 relaxation, 14 runs (spin-polarised): from 12 s (6 atoms, 300 k-points, 5 steps) to 5.3 min (24 atoms, 64 k-points, 17 steps) on 16 vCPUs, summing to 23 min.", "r²SCAN+rVV10 relaxation, 2 runs (6 atoms, spin-polarised): 14 s (98 k-points, 2 steps) and 37 s (128 k-points, 6 steps) on 4 vCPUs (Intel Xeon).", "r²SCAN+rVV10 single point with band energies, 8 runs (spin-polarised): from 50 s (24 atoms, 192 k-points, bands at 35 k-points) to 20 min (48 atoms, 45 k-points, bands at 112 k-points) on 16 vCPUs, summing to 43 min.", "The learned potential PET-OMat, relaxations of the shaken end members, with the choice of their supercell (48 atoms): 72 s on 4 vCPUs (Intel Xeon).", "icet and the learned potential PET-OMat, search for a special quasirandom structure, and its relaxation to start DFT from (48 atoms): 51 s on 4 vCPUs (Intel Xeon).", "r²SCAN+rVV10 relaxation, unconverged (48 atoms, 18 k-points, spin-polarised, 6 steps): 12 min on 16 vCPUs (Intel Xeon).", "HSE06 single point with band energies, 2 runs (48 atoms, 6 k-points, bands at 3 k-points, spin-polarised): 7.8 to 12 min each on 32 vCPUs (Intel Xeon).", "PBEsol+U single point, 7 runs (48 atoms, 4 k-points, spin-polarised): 20 to 74 s each on 16 vCPUs, summing to 6.1 min.", "PBEsol+U search for the lowest filling of the orbitals (48 atoms, 4 k-points, spin-polarised, light settings): 12 min on 16 vCPUs (Intel Xeon).", "Together these used 39 vCPU-hours.", "Of these, the runs added for a random alloy's supercell (methods run: r²SCAN+rVV10, a learned potential, HSE06, PBEsol+U) used 39 vCPU-hours.", "A calculation may also rest on runs that weren't added for it.", "Its runs, timed or not, include those on its pure end members."]}}